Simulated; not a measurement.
{"formula": "BaSrPdF6", "space_group": "Aea2", "property": "relaxed structure and formation energy", "method": {"name": "r²SCAN", "program": "dft", "known_error": "On oxides and halides in our tests, it missed measured formation enthalpies by 0.07 eV per atom and volumes by 1% on average. Its competing phases and elements may have used any of our builds. Put on one zero, their energies agreed within 0.13 meV per atom in nine of ten, but about one magnetic run in fifty ended in another state."}, "notes": ["A learned potential took the relaxation's first steps, and DFT finished it. No distortion of lower symmetry was looked for, except any that an order of spins or orbitals brings, so the crystal may be unstable against one.", "The hull is built from a list of measured and predicted phases of these elements, in the same method. Most of those were relaxed by a learned potential and then loosely by DFT, which in a few left the potential's cell as it was.", "In our tests the cohesive energies of 22 transition metals missed by 0.4 eV per atom on average, and a compound carries its elements' errors in proportion.", "A label such as F1 counts that element's sites, in the structure's order.", "Our list of phases has no other structure of this formula, so none was compared.", "The relaxed crystal is itself among the listed phases, one from the Materials Project.", "In our tests on compounds of Rh, Ir, Pd, Pt or Au with oxygen or a halogen, the gap in r²SCAN was typically 30 to 50% narrower than HSE06's, which may itself be too wide."], "structure": {"cell": {"a": 5.979, "b": 5.985, "c": 16.951}, "sites": [["Ba", "4a", 0, 0, 0], ["Sr", "4a", 0, 0, 0.3238], ["Pd", "4a", 0, 0, 0.6678], ["F", "8b", 0.1621, 0.1617, 0.5837], ["F", "8b", 0.165, 0.1646, 0.751], ["F", "8b", 0.2479, 0.2572, 0.4066]], "relaxed_in": "r²SCAN", "before_relaxation": {"source": "a calculated one from the Materials Project", "space_group": "Aea2", "cell": {"a": 6.066, "b": 6.093, "c": 17.163}, "sites": [["Ba", "4a", 0, 0, 0], ["Sr", "4a", 0, 0, 0.3242], ["Pd", "4a", 0, 0, 0.668], ["F", "8b", 0.1589, 0.1621, 0.583], ["F", "8b", 0.1612, 0.1674, 0.7514], ["F", "8b", 0.2472, 0.2541, 0.407]]}}, "values": {"formation_energy_eV_per_atom": -3.28, "energy_above_hull_meV_per_atom": 14, "cohesive_energy_eV_per_atom": 4.75, "band_gap_eV": 2.1, "gap_is_direct": true, "least_direct_gap_eV": 2.1, "density_g_per_cm3": 4.88, "volume_Å3_per_atom": 16.85, "magnetic_order": "none", "dimensions_of_bonding": 3, "is_polar": true, "nearest_neighbours_Å": {"Pd–F": 1.98, "Sr–F": 2.52, "Ba–F": 2.61}, "neighbours": {"Ba": "8 F at 2.61 to 2.67 Å", "Sr": "8 F (2 at 2.52, 4 at 2.55 and 2 at 2.56 Å)", "Pd": "4 F at 1.98 Å [PdF₄ square]", "F1": "1 Pd at 1.98 Å and 2 Ba at 2.65 and 2.66 Å", "F2": "1 Pd at 1.98 Å and 2 Sr at 2.55 Å", "F3": "2 Sr at 2.52 and 2.56 Å and 2 Ba at 2.61 and 2.67 Å"}, "shortest_distances_of_other_pairs_Å": {"Sr–Pd": 3.99}, "lowest_mixture_of_other_formulas": [{"formula": "BaPdF4", "space_group": "I4/mcm", "share_of_atoms": 0.667, "formation_energy_eV_per_atom": -2.82, "structure_is_from": "the Materials Project"}, {"formula": "SrF2", "space_group": "Fm-3m", "share_of_atoms": 0.333, "formation_energy_eV_per_atom": -4.24, "structure_is_from": "the Materials Project"}], "energy_above_that_mixture_meV_per_atom": 14}, "notes_on_the_results": {"notes": ["Through its 8 F, Ba shares edges with 4 Ba and 4 Sr, and corners with 4 Pd. Through its 8 F, Sr shares edges with 4 Ba and 4 Sr, and corners with 4 Pd. Through its 4 F, Pd shares corners with 4 Ba and 4 Sr.", "The formation energy is relative to bcc Ba, fcc Sr (ferromagnetic in r²SCAN, unlike the real metal; the moments lower that metal by about 8 meV per Sr atom), fcc Pd (ferromagnetic in r²SCAN, unlike the real metal; the moments lower that metal by about 10 meV per Pd atom) and F₂ molecules.", "No moments survive from a start with parallel spins.", "The band gap is direct, at the zone-boundary point k = (0.5, 0.5, 0.5). The valence bands are as high at the zone-boundary point k = (0, 0, 1), to within 0.01 eV. Here k is in the reciprocal axes of the conventional cell."]}, "run_times": {"relaxation_and_ground_state": ["r²SCAN single point, 2 runs (18 atoms): 33 s (36 k-points, spin-polarised) and 47 s (160 k-points) on 4 vCPUs (AMD EPYC).", "r²SCAN relaxation (18 atoms, 36 k-points, 5 steps): 30 s on 4 vCPUs (AMD EPYC).", "r²SCAN single point with band energies (18 atoms, 36 k-points, bands at 64 k-points): 18 s on 16 vCPUs (AMD EPYC).", "r²SCAN single point with band energies (18 atoms, 36 k-points, bands at 22 k-points): 31 s on 4 vCPUs (AMD EPYC).", "Together these used 14 vCPU-minutes."]}}